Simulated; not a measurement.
{"formula": "Sr(AsF6)2", "space_group": "Pm-3m", "property": "electric field gradients and quadrupole couplings", "method": {"name": "r²SCAN", "program": "dft", "known_error": "In our tests on 74 crystals, 83 quadrupole couplings of various elements lay typically 10% from the measured ones, and within 25% four times in five, though small ones can be far off."}, "notes": ["The gradients are for atoms at rest. Vzz is the tensor's principal value of largest size. A coupling is the size of eQVzz/h, for the isotope's tabulated quadrupole moment Q (Stone, IAEA, INDC(NDS)-0833, 2021). A site's number counts its element's sites in the structure's order.", "The remaining notes are on the crystal's structure and ground state.", "The gap of a halide in r²SCAN is typically 25 to 35% too narrow, by our tests."], "structure": {"cell": {"a": 9.844}, "sites": [["Sr", "1a", 0, 0, 0], ["Sr", "3d", 0.5, 0, 0], ["As", "8g", 0.2521, 0.2521, 0.2521], ["F", "24m", 0.1288, 0.1288, 0.3034], ["F", "24m", 0.3639, 0.3639, 0.184]], "relaxed_in": "r²SCAN", "starting_structure": "a calculated one from the Materials Project"}, "values": {"sites": {"Sr1": {"Vzz_1e21_V_per_m2": 0.0}, "Sr2": {"Vzz_1e21_V_per_m2": -6.04, "asymmetry": 0.0, "isotope": "87Sr", "quadrupole_coupling_size_MHz": 44.5, "highest_NQR_line_MHz": 7.42}, "As": {"Vzz_1e21_V_per_m2": 3.0, "asymmetry": 0.0, "Vzz_axis": "along ⟨111⟩", "isotope": "75As", "quadrupole_coupling_size_MHz": 22.6, "highest_NQR_line_MHz": 11.3}, "F1": {"Vzz_1e21_V_per_m2": 17.8, "asymmetry": 0.26}, "F2": {"Vzz_1e21_V_per_m2": 21.0, "asymmetry": 0.0}}}, "ground_state": {"method": "r²SCAN", "program": "dft", "energy_above_hull_meV_per_atom": 93, "magnetic_order": "none"}, "notes_on_the_results": {"notes": ["Among the atoms of As, Vzz lies along 4 different directions.", "By Löwdin's projections, As's p orbital along the axis of Vzz holds 0.56 electrons, and the two across it 0.56 each on average. These counts move charge from anions to cations, so they compare only between sites with like neighbours, and to about 0.03 electron. In our tests an imbalance of under 0.2 electron followed the gradient poorly.", "The remaining notes are on the crystal's structure and ground state.", "The crystal lies 93 meV per atom above another structure of this formula, one built by analogy with a form of MnAs₂F₁₂, in space group I-42d."]}, "run_times": {"this_property": ["r²SCAN single point with electric field gradients (60 atoms, 54 k-points): 19 s on 16 vCPUs (Intel Xeon).", "r²SCAN single point (60 atoms, 54 k-points): 26 s on 16 vCPUs (Intel Xeon).", "Together these used 12 vCPU-minutes."]}}